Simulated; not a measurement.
{"formula": "IrSn", "space_group": "P6_3/mmc", "property": "Mössbauer parameters", "of": {"nucleus": "119Sn"}, "method": {"name": "r²SCAN", "program": "dft", "known_error": "In our tests its isomer shifts missed 27 measured ones by 0.12 mm/s on average, and its splittings were typically a quarter off, and too large for tin(II)."}, "notes": ["The parameters are for atoms at rest. Velocities are for the γ ray of 23.87 keV. The splitting has the sign of eQVzz, for the excited level's tabulated quadrupole moment Q of −132 mb (Stone, IAEA, INDC(NDS)-0833, 2021).", "The isomer shift is against CaSnO₃ or SnO₂, from the density at the nucleus by a straight line that is fitted to the measured shifts of 27 sites. How well it ranks similar crystals hasn't been tested.", "Spin–orbit coupling is left out, which can move the gradients at and beside Ir and Sn. In our tests it moved some heavy elements' by next to nothing, and Bi's in Bi₂Se₃ by over half."], "structure": {"cell": {"a": 3.99, "c": 5.634}, "sites": [["Ir", "2a", 0, 0, 0], ["Sn", "2c", "1/3", "2/3", 0.25]], "relaxed_in": "r²SCAN", "starting_structure": "a calculated one from the Open Quantum Materials Database"}, "values": {"sites": {"Sn": {"isomer_shift_mm_per_s": 1.58, "quadrupole_splitting_mm_per_s": -0.49, "Vzz_1e21_V_per_m2": 5.92, "asymmetry": 0, "Vzz_axis": "along c"}}}, "ground_state": {"method": "r²SCAN", "program": "dft", "energy_above_hull_meV_per_atom": 0, "magnetic_order": "none"}, "notes_on_the_results": {"notes": ["By Löwdin's projections, Sn's valence shell holds 1.42 s and 2.54 p electrons, of which the p orbital along the axis of Vzz holds 0.81 electrons, and the two across it 0.86 each on average. These counts move charge from anions to cations, so they compare only between sites with like neighbours, and to about 0.03 electron. In our tests an imbalance of under 0.2 electron followed the gradient poorly. In a few test crystals an s electron was worth about +3.6 mm/s of shift, and a p electron −0.4.", "The remaining notes are on the crystal's structure and ground state.", "The crystal's relaxation began in space group Pnma with 8 atoms in the primitive cell, and ended within 0.03 Å of the higher symmetry of space group P6_3/mmc."]}, "run_times": {"this_property": ["r²SCAN single point with electric field gradients (4 atoms, 15,680 k-points): 10 s on 16 vCPUs (AMD EPYC).", "r²SCAN single point with electric field gradients (4 atoms, 6,615 k-points): 27 s on 4 vCPUs (Intel Xeon).", "r²SCAN single point (4 atoms, 3,468 k-points): 34 s on 4 vCPUs (Intel Xeon).", "Together these used 6.7 vCPU-minutes."]}}